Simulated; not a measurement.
{"formula": "SrTiO3", "space_group": "Pm-3m", "property": "a dopant's or impurity's charge states, levels and formation energy", "of": {"defect": "N on O's site"}, "series": ["Guests on O's site in SrTiO3 (Pm-3m)", "N on O's site in different crystals"], "results": {"r²SCAN": {"method": {"name": "r²SCAN supercell at one k-point, searched from several starting structures in PBEsol, corrected for its size, and set against HSE06's band edges, with the energies of the states that are stable or nearly so from a larger supercell of 130 atoms", "program": "VASP 6.6.1 for the supercells and the alignment of the band edges, and our DFT code for the host's permittivities, gap in HSE06 and competing phases, with our own scripts for the search, the relaxations and the size correction", "known_error": "As it's run here, 23 levels of single acceptors were 0.20 eV from measured ones on average, or 48% of their mean depth, and mostly too deep. It gave no value for 1 more, which may be the harder ones. The tests of the method as it's run here weren't blind: the calculation, and our rules for which values count, were refined after results on those cases had been seen, though nothing was fitted to them. With earlier builds and no larger supercell, a blind test missed our pass mark on 15 acceptors, whose depths were 0.20 eV from measured ones on average (75% of the mean depth), and mostly too large. Formation energies were checked only for 8 interstitial 3d metals in Si, and were 0.43 eV (16%) from measured ones on average, and mostly too low.", "formation_energies": "They are VASP's, all raised by 0.01 eV, which is our DFT code's difference from it on single points at a charge of −1, each with its own elements. That is because VASP's PAW files here are lighter. At a charge of +3 the shifted energy still lies about 0.20 eV above our DFT code's."}, "values": {"host_band_gap_in_HSE06_eV": 3.33, "stable_charges": [3, 2, -1], "further_charges_may_be_stable": true, "transition_levels": [{"charges": "+3/+2", "above_valence_band_eV": 1.09, "below_conduction_band_eV": 2.24}, {"charges": "+2/-1", "above_valence_band_eV": 1.53, "below_conduction_band_eV": 1.8}], "formation_energy_with_fermi_level_at_valence_band_top_eV": {"+3": -2.05, "+2": -0.96, "+1": 0.9, "0": 2.21, "-1": 3.63}, "formation_energy_with_fermi_level_in_mid_gap_eV": 1.97, "growth_for_these_energies": {"favours_the_defect": "most", "chemical_potentials_from_elements_at_0_K_eV": {"N": -1.03, "O": -4.1}, "in_equilibrium_with": ["N₂ gas at 1000 K and 1 bar", "solid TiN from the Materials Project", "solid Sr₄Ti₃O₁₀ from the Materials Project"]}, "unpaired_electrons": {"+3": 2, "+2": 1, "-1": 0}, "capture_of_a_carrier": {"charge_before": 0, "captures": "electron", "zero_phonon_line_eV": 1.91, "relaxation_energy_eV": 1.06, "mean_phonon_energy_meV": 62, "huang_rhys_factor": 17.0, "classical_barrier_to_nonradiative_capture_eV": 0.17, "emission_peak_if_radiative_eV": 0.85, "emission_width_at_300_K_eV": 0.66}}, "bader_charges": {"method": "Bader's partition of r²SCAN's density in our DFT code, on VASP's structures and spins, in units of e. They are usually much smaller than formal charges.", "by_the_cell's_charge": {"+3": {"guest": -0.21, "atom_that_it_replaces": -1.32, "nearest_neighbours": [{"element": "O", "count": 1, "mean_charge": -0.68, "in_the_perfect_crystal": -1.32}]}, "+2": {"guest": -0.56, "atom_that_it_replaces": -1.32, "nearest_neighbours": [{"element": "O", "count": 1, "mean_charge": -0.8, "in_the_perfect_crystal": -1.32}]}, "−1": {"guest": -1.56, "atom_that_it_replaces": -1.32, "nearest_neighbours": [{"element": "Ti", "count": 2, "mean_charge": 2.25, "in_the_perfect_crystal": 2.34}]}}}, "second_code": {"method": "Our DFT code repeated the stable states in r²SCAN as single points on VASP's structures and spins, with its own PAW files and its own energies of the elements. It then searched each for a lower electronic state, with the spin free and the atoms held. The structures, the band edges, any change in a larger supercell and any hydrogen-like estimate are taken from the first calculation, so those aren't checked.", "levels_above_valence_band": {"(+3/+2)": {"VASP_eV": 1.09, "dft_eV": 1.19, "difference_as_percent_of_the_gap": 3.0}, "(+2/−1)": {"VASP_eV": 1.53, "dft_eV": 1.56, "difference_as_percent_of_the_gap": 1.0}}, "formation_energy_from_the_elements_in_mid_gap": {"VASP_eV": 5.03, "dft_eV": 5.04, "difference_as_percent": 0.2}, "search_by_charge": {"+3": "It found no state more than 0.05 eV lower.", "+2": "It found no state more than 0.05 eV lower.", "−1": "It found no state more than 0.05 eV lower."}}}, "HSE06": {"method": {"name": "HSE06 supercell at one k-point, with the atoms relaxed from where r²SCAN left them after a search in PBEsol, and corrected for its size, with r²SCAN's changes of energy in a larger supercell of 130 atoms", "program": "Our DFT code, after the semilocal runs in VASP 6.6.1, with our own scripts for the search, the relaxations and the size correction", "known_error": "As it's run here, 22 levels of single acceptors were 0.12 eV from measured ones on average, or 29% of their mean depth. It gave no value for 2 more, which may be the harder ones. The tests of the method as it's run here weren't blind: the calculation, and our rules for which values count, were refined after results on those cases had been seen, though nothing was fitted to them."}, "values": {"host_band_gap_eV": 3.33, "stable_charges": [3, 2, -1], "further_charges_may_be_stable": true, "transition_levels": [{"charges": "+3/+2", "above_valence_band_eV": 1.13, "below_conduction_band_eV": 2.2}, {"charges": "+2/-1", "above_valence_band_eV": 1.65, "below_conduction_band_eV": 1.68}]}}, "DD-RSH-CAM": {"method": {"name": "DD-RSH-CAM supercell at one k-point, with the atoms relaxed from where r²SCAN left them after a search in PBEsol, and corrected for its size, with r²SCAN's changes of energy in a larger supercell of 130 atoms", "program": "Our DFT code, after the semilocal runs in VASP 6.6.1, with our own scripts for the search, the relaxations and the size correction", "known_error": "As it's run here, 20 levels of single acceptors were 0.53 eV from measured ones on average, or 122% of their mean depth, and mostly too deep. We count that as a miss. It gave no value for 4 more, which may be the harder ones. The tests of the method as it's run here weren't blind: the calculation, and our rules for which values count, were refined after results on those cases had been seen, though nothing was fitted to them."}, "values": {"host_band_gap_eV": 4.27, "stable_charges": [3, 2, -1], "further_charges_may_be_stable": true, "transition_levels": [{"charges": "+3/+2", "above_valence_band_eV": 1.67, "below_conduction_band_eV": 2.59}, {"charges": "+2/-1", "above_valence_band_eV": 2.19, "below_conduction_band_eV": 2.08}]}}}, "formation_energy_from_the_elements_in_mid_gap": {"about": "The guest comes from its element at 0 K, and any atom that it replaces returns to its own, so no compound limits their chemical potentials. The Fermi level is in the middle of HSE06's gap, and each method has its own lowest charge there. The elements have r²SCAN's structures and magnetic orders in each method, but for weak moments and moves worth under 0.05 eV, and any change that r²SCAN found in a larger supercell is added in each. Unless it's noted otherwise, the r²SCAN and rev-vdW-DF2 values are VASP's, shifted by our DFT code's difference from it on single points in r²SCAN. The HSE06 value comes from the same code and supercells as its levels, with no dispersion forces. The rev-vdW-DF2 value comes from single points in VASP on r²SCAN's structures and spins, at each charge within 0.5 eV of the lowest in r²SCAN. HSE06's and rev-vdW-DF2's formation energies haven't been checked against measurements.", "r²SCAN": {"program": "VASP, shifted towards our DFT code", "charge": -1, "energy_eV": 5.04}, "HSE06": {"program": "our DFT code", "charge": -1, "energy_eV": 5.0, "by_charge_with_fermi_level_at_valence_band_top_eV": {"+3": 0.59, "+2": 1.72, "−1": 6.67}}, "rev-vdW-DF2": {"program": "VASP, shifted towards our DFT code", "charge": -1, "energy_eV": 4.87}, "agreement": {"on_the_sign": "they agree", "spread_eV": 0.17, "spread_as_percent_of_the_mean_size": 3}}, "explaining_quantities": {"about": "These are for the first supercell, and the charges that came out stable, except those whose energy is only an estimate. Each functional relaxes from the last one's structure, and stops once it's predicted to gain under 8 meV more (16 in r²SCAN, after its first step), so distances may be a few hundredths of an Å off its own minimum, or still the last one's. One k-point can split bonds that should be equal, by as much as 6% for a soft centre in a narrow gap, and so a splitting of that size doesn't show a real distortion. A guest's move off its site may be false too. Orbitals are Kohn–Sham ones at the supercell's one k-point, which misses the band edges, and count from that functional's own valence-band top with no correction for the cell's charge, so they aren't transition levels. The nearest atoms needn't all be bonded.", "host_band_edges_on_r²SCAN's_structure_with_the_mean_potentials_aligned": {"r²SCAN": {"valence_band_top_eV": 0.0, "conduction_band_bottom_eV": 2.24}, "HSE06": {"valence_band_top_eV": -0.7, "conduction_band_bottom_eV": 2.63}}, "r²SCAN": {"moments_and_shares": "within VASP's atomic spheres", "nearest_atoms_of_the_replaced_atom_Å": {"Ti": [1.95, 1.95]}, "by_charge": {"+3": {"nearest_atoms_Å": {"Ti": [2.21]}, "guest_off_its_site_Å": 0.34, "the_cell's_moment_μB": 2, "moment_on_the_guest_μB": 0.85, "highest_filled_orbital": {"eV": -0.28, "percent_on_the_guest": 0}, "lowest_empty_orbital": {"eV": 0.95, "percent_on_the_guest": 38}}, "+2": {"nearest_atoms_Å": {"O": [1.36], "Ti": [2.08]}, "guest_off_its_site_Å": 0.11, "largest_move_of_a_host_atom_Å": 1.38, "the_cell's_moment_μB": 1, "moment_on_the_guest_μB": 0.47, "highest_filled_orbital": {"eV": 0.07, "percent_on_the_guest": 33}, "lowest_empty_orbital": {"eV": 1.86, "percent_on_the_guest": 40}}, "-1": {"no_atom_moved_in_this_functional": true, "nearest_atoms_Å": {"Ti": [1.87, 1.87]}, "guest_off_its_site_Å": 0.01, "largest_move_of_a_host_atom_Å": 0.08, "the_cell's_moment_μB": 0, "highest_filled_orbital": {"eV": 0.2, "percent_on_the_guest": 33}, "lowest_empty_orbital": {"eV": 2.68, "percent_on_the_guest": 0}}}}, "HSE06": {"moments_and_shares": "Hirshfeld's and Voronoi's, in our DFT code", "nearest_atoms_of_the_replaced_atom_Å": {"Ti": [1.95, 1.95]}, "by_charge": {"+3": {"nearest_atoms_Å": {"Ti": [2.23]}, "guest_off_its_site_Å": 0.33, "largest_move_of_a_host_atom_Å": 1.31, "the_cell's_moment_μB": 2, "moment_on_the_guest_μB": 1.05, "highest_filled_orbital": {"eV": -0.28, "percent_on_the_guest": 0}, "lowest_empty_orbital": {"eV": 2.23, "percent_on_the_guest": 43}}, "+2": {"nearest_atoms_Å": {"O": [1.34], "Ti": [2.07]}, "guest_off_its_site_Å": 0.11, "largest_move_of_a_host_atom_Å": 1.39, "the_cell's_moment_μB": 1, "moment_on_the_guest_μB": 0.58, "highest_filled_orbital": {"eV": 0.18, "percent_on_the_guest": 39}, "lowest_empty_orbital": {"eV": 3.11, "percent_on_the_guest": 44}}, "-1": {"nearest_atoms_Å": {"Ti": [1.85, 1.85]}, "guest_off_its_site_Å": 0.01, "largest_move_of_a_host_atom_Å": 0.1, "the_cell's_moment_μB": 0, "highest_filled_orbital": {"eV": 0.24, "percent_on_the_guest": 41}, "lowest_empty_orbital": {"eV": 3.81, "percent_on_the_guest": 0}}}}, "DD-RSH-CAM": {"moments_and_shares": "Hirshfeld's and Voronoi's, in our DFT code", "nearest_atoms_of_the_replaced_atom_Å": {"Ti": [1.95, 1.95]}, "by_charge": {"+3": {"nearest_atoms_Å": {"Ti": [2.25]}, "guest_off_its_site_Å": 0.29, "largest_move_of_a_host_atom_Å": 1.35, "the_cell's_moment_μB": 2, "moment_on_the_guest_μB": 1.1, "highest_filled_orbital": {"eV": -0.28, "percent_on_the_guest": 0}, "lowest_empty_orbital": {"eV": 3.21, "percent_on_the_guest": 43}}, "+2": {"nearest_atoms_Å": {"O": [1.34], "Ti": [2.07]}, "guest_off_its_site_Å": 0.1, "largest_move_of_a_host_atom_Å": 1.4, "the_cell's_moment_μB": 1, "moment_on_the_guest_μB": 0.62, "highest_filled_orbital": {"eV": 0.29, "percent_on_the_guest": 41}, "lowest_empty_orbital": {"eV": 4.09, "percent_on_the_guest": 42}}, "-1": {"nearest_atoms_Å": {"Ti": [1.86, 1.86]}, "guest_off_its_site_Å": 0.01, "largest_move_of_a_host_atom_Å": 0.1, "the_cell's_moment_μB": 0, "highest_filled_orbital": {"eV": 0.41, "percent_on_the_guest": 47}, "lowest_empty_orbital": {"eV": 4.75, "percent_on_the_guest": 0}}}}}, "structure": {"host": {"relaxed_in": "r²SCAN", "relaxed_by": "our DFT code", "cell": {"a": 3.907}, "sites": [["Sr", "1a", 0, 0, 0], ["Ti", "1b", 0.5, 0.5, 0.5], ["O", "3c", 0, 0.5, 0.5]], "starting_structure": "a measured one from the Crystallography Open Database"}, "defect_in_r²SCAN": {"supercell_vectors_Å": [[3.907, 7.813, 3.907], [3.907, 3.907, -7.813], [-3.907, 7.813, -3.907]], "the_16_nearest_atoms_from_the_guest_by_charge_Å": {"+3": [["O", 0.74, -1.05, 0.0], ["Ti", 2.15, 0.5, -0.03], ["Ti", -2.22, 0.31, -0.06], ["O", -2.0, -1.63, -0.05], ["O", 1.87, 0.28, -1.93], ["O", 1.94, 0.32, 1.87], ["Sr", -0.2, -1.74, 2.17], ["O", -2.03, 0.32, 1.89], ["Sr", -0.19, -1.72, -2.19], ["O", -1.98, 0.32, -1.98], ["O", -1.98, 2.24, -0.06], ["O", 1.99, 2.28, -0.07], ["Sr", -0.09, 2.33, 1.97], ["Sr", -0.08, 2.29, -2.03], ["O", -0.07, -3.65, -0.04], ["O", -0.07, 0.23, 3.85]], "+2": [["O", 0.68, -1.18, 0.01], ["Ti", 2.06, 0.24, -0.02], ["Ti", -2.15, 0.05, -0.03], ["O", -1.99, -1.88, -0.03], ["O", 1.93, 0.07, -1.94], ["O", 1.95, 0.12, 1.93], ["O", -2.01, 0.08, 1.93], ["O", -2.02, 0.1, -1.95], ["Sr", -0.06, 2.04, -1.97], ["O", -2.03, 2.01, -0.04], ["Sr", -0.08, 2.07, 1.97], ["Sr", -0.19, -1.96, -2.12], ["Sr", -0.2, -1.96, 2.13], ["O", 2.06, 2.07, -0.05], ["O", 3.85, -0.21, 0.0], ["O", -0.07, 3.87, -0.02]], "-1": [["Ti", 1.87, -0.01, 0.01], ["Ti", -1.87, 0.0, 0.01], ["Sr", 0.0, 1.96, -1.95], ["Sr", 0.0, -1.97, -1.95], ["Sr", 0.0, -1.96, 1.97], ["Sr", 0.0, 1.96, 1.97], ["O", 1.99, 0.0, 1.97], ["O", -2.01, 0.0, -1.95], ["O", 2.0, -1.97, 0.01], ["O", -2.0, 1.96, 0.01], ["O", 2.02, -0.01, -1.95], ["O", -2.0, -0.01, 1.97], ["O", 2.01, 1.96, 0.0], ["O", -2.01, -1.97, 0.0], ["O", 0.0, 0.0, -3.86], ["O", 0.0, 3.87, 0.01]]}}}, "notes": {"on all the methods": ["The perfect crystal gains by a distortion that a defect or a carrier set off in another calculation, so it is probably unstable at 0 K. These numbers count from the undistorted form, and a state whose cell has taken up that distortion comes out too low.", "Charges from +3 to −1 were calculated, in a supercell of 60 atoms whose images lie 9.6 Å apart. There, at one mean-value k-point, away from Γ, VASP relaxed 75 defect structures with PBEsol, and then, with r²SCAN, the best at each charge that the defect held. A relaxation stops, often at its first step in the second functional, once it is predicted to gain under 4 meV more in the first or 8 meV in the second (16 after its first step), and that gain is counted. One that runs out of steps may have up to 50 meV left. The size correction (after Kumagai and Oba) uses a static permittivity taken as over 200. In our DFT code's perturbation theory with r²SCAN a polar vibration is imaginary, at 91i cm⁻¹, so the crystal has no static permittivity of its own, and that vibration is taken as real and very soft. Of the structures in PBEsol, 52 began from random distortions, at charges of +3, +2, +1, 0 and −1, and 17 of these came to no usable end. Where PBEsol left other forms near the best there, the lowest few were relaxed in r²SCAN too. Last, six in PBEsol began from the best structure of a nearby charge. That stage found no clearly lower state that is counted. Since the first supercell's size can decide between close structures, one more of them, at a charge of −1, was relaxed in r²SCAN in a larger one too. No clearly lower state came of that.", "No charge more positive than +3 was calculated, though it may reach one, so a level may be missing, and the formation energy too high.", "Only the nearest neighbours are listed, so longer bonds may be left out.", "Every value leaves out spin–orbit coupling, which in r²SCAN narrows the host's gap by 0.02 eV (1%).", "The host was relaxed with its symmetry kept. On a coarser k-mesh that both codes took, VASP's gap with the supercell's PAW files differs from our DFT code's in HSE06 by −0.077 eV (−2.3%), and in DD-RSH-CAM by −0.089 eV (−2.1%). The conduction-band bottom is set by our DFT code's gap, so depths below it from VASP's cells would change by as much against VASP's own.", "DD-RSH-CAM's share of exact exchange comes from the electronic permittivity in r²SCAN, and wasn't made self-consistent. Fitted to the screening in the random-phase approximation on r²SCAN's bands, its inverse range is 1.43 Å⁻¹.", "The search can still miss a lower structure. In 91 settled defects of a random sample, twelve further random starting structures at each charge that they held lowered the least energy at some Fermi level by over 0.1 eV in 11, in r²SCAN's first supercell. The median of those falls was 0.4 eV (17% of the gap), and the largest 1.9 eV. Counting unstable charges too, 27 of 424 states fell by over 0.1 eV. This record's values include no such further random structures.", "To scale any error here, 0.1 eV is 3% of this crystal's gap in HSE06. The tests and other runs of ours that the methods' notes cite mostly used earlier builds of the programs."], "on r²SCAN": ["Aligned by the mean electrostatic potential, HSE06's valence-band top lies 0.70 eV below r²SCAN's, and its conduction-band bottom 0.39 eV above r²SCAN's, whose gap is 2.24 eV with the supercell's settings. Unless it is said below, a deep level stays put while those edges move, so its depth changes by that edge's shift.", "With r²SCAN, VASP also relaxed the states that are stable or nearly so in a larger supercell, of 130 atoms whose images lie 12.4 Å apart, and corrected them likewise. That changed their energies by −0.31 eV at +3, −0.28 eV at +2, −0.05 eV at +1, −0.01 eV at 0 and +0.04 eV at −1. The results include those changes, while the structures and the relaxation that follows a capture are the first cell's. Any other charge takes the change of the nearest one that was repeated. Counting from the valence-band top, the first cell alone gave (+3/+2) at 1.05 eV; (+2/−1) at 1.42 eV. A still larger cell might move (+2/−1) by up to as much again, either way.", "The level (+2/−1) takes more than one electron at once (negative U), and there the charge +1 lies 0.33 eV higher and 0 lies 0.11 eV higher.", "At a charge of −1, it has 2 Ti at 1.87 Å, where O had 2 Ti at 1.95 Å. At a charge of +2, with one unpaired electron and 57% of the atoms' spin on one N, it has 1 O at 1.36 Å and 2 Ti at 2.08 to 2.15 Å, where O had 2 Ti at 1.95 Å, and one O atom has moved 1.4 Å towards the defect's site.", "At a charge of 0 the defect can capture an electron from the conduction-band bottom, which frees 1.91 eV. The atoms then move, by 1.7 amu^½ Å in mass-weighted distance, and give 1.06 eV to phonons, so the emission peaks at 0.85 eV. Of that relaxation, 0.38 eV is the correction for the cell's size, mostly for the ions' polarisation beyond it. The motion and its forces are only those within the cell. By the forces that set off that motion, the phonons' mean energy is 62 meV, and so the Huang–Rhys factor is 17. That makes the band 0.61 eV wide at half its height in the cold, and 0.66 eV at 300 K. The two states' parabolas cross 0.17 eV up, which is the classical barrier to capture without light. Any error in HSE06's gap passes into these energies. This capture is at the level (0/−1), 1.42 eV above the valence-band top and 1.91 eV below the conduction-band bottom. That isn't among the levels above, since the state at a charge of 0 misses being stable by 0.11 eV where it comes nearest. In that state, with one unpaired electron and 58% of the atoms' spin on one N, it has 2 Ti at 1.97 Å, where O had 2 Ti at 1.95 Å. Stiff modes rule the phonons' mean energy, so the Huang–Rhys factor is a lower bound. In our tests of an earlier version of this method in GaN, emission peaks were 0.15 to 0.9 eV too low, or 4 to 26% of its gap.", "N₂ and O₂ are taken as no richer than at 1000 K and 1 bar, and all else is at 0 K. With the Fermi level less than 0.68 eV above the valence-band top its energy is below zero, so it would form until it had pushed the Fermi level back.", "In such a compound of Ti, HSE06's gap may be too wide as well as too narrow, and the levels' depths err with it. The edges' error also passes into the formation energies of charged states, and of those with a shallow or localised carrier.", "The chemical potentials rest on energies at 0 K in r²SCAN, by our DFT code, of the elements, the host and any competing phases, each relaxed within its symmetry and searched for lower magnetic states in small cells. Those phases were picked from lists of known and predicted crystals by earlier calculations and learned potentials' estimates, so one may have been missed. Unmeasured cells that seem to be only the host with a little of the guest weren't counted."], "on HSE06": ["Our DFT code then relaxed the perfect cell and six of the defect's structures in HSE06, on the same lattice. The perfect cell's atoms hardly moved. The valence-band top is the perfect cell's highest level, moved by HSE06's step from its k-point to the true top, and the gap of 3.3 eV is HSE06's by our DFT code.", "At each structure's end our DFT code searched for a lower electronic state, with the net spin free. The atoms were held in that search, so it can miss a state that is lower only once they have moved. For the states that count it found none more than 0.03 eV lower.", "With r²SCAN, VASP also relaxed the states that are stable or nearly so in a larger supercell, of 130 atoms whose images lie 12.4 Å apart, and corrected them likewise. That changed their energies by −0.31 eV at +3, −0.28 eV at +2, −0.05 eV at +1, −0.01 eV at 0 and +0.04 eV at −1. HSE06 wasn't run in that cell, and its energies at those charges are given the same changes. A still larger cell might move a level by up to as much again, either way. Any other charge takes the change of the nearest one that was repeated.", "As the Fermi level rises through the gap, the defect's charge goes from +3 to +2, then −1. (+3/+2) lies 1.13 eV above the valence-band top and 2.20 eV below the conduction-band bottom. (+2/−1) lies 1.65 eV above the valence-band top and 1.68 eV below the conduction-band bottom. It takes more than one electron at once (negative U), and there the charge +1 lies 0.52 eV higher and 0 lies 0.33 eV higher.", "Counting from the valence-band top, the study from r²SCAN's energies, in the same gap, has (+3/+2) at 1.09 eV; (+2/−1) at 1.53 eV.", "At a charge of −1, it has 2 Ti at 1.85 Å, where O had 2 Ti at 1.95 Å. At a charge of +2, with one unpaired electron and 81% of the atoms' spin on one N and one O, it has 1 O at 1.34 Å and 1 Ti at 2.07 Å, where O had 2 Ti at 1.95 Å (of which 1 Ti is now 2.16 Å away), and one O atom has moved 1.4 Å towards the defect's site.", "The defect's own relaxation in HSE06 gained 0.09 eV at +3, 0.06 eV at +2, 0.04 eV at +1, 0.00 eV at 0 and 0.02 eV at −1.", "The following capture's numbers are only for information, and aren't settled, since one of its two states isn't counted as stable. At a charge of 0 the defect can capture an electron from the conduction-band bottom, which frees 2.01 eV. The atoms then move, by 1.8 amu^½ Å in mass-weighted distance, and give 1.21 eV to phonons, so the emission peaks at 0.80 eV. Of that relaxation, 0.41 eV is the correction for the cell's size, mostly for the ions' polarisation beyond it. The motion and its forces are only those within the cell. By the forces that set off that motion, the phonons' mean energy is 63 meV, and so the Huang–Rhys factor is 19. That makes the band 0.65 eV wide at half its height in the cold, and 0.71 eV at 300 K. The two states' parabolas cross 0.13 eV up, which is the classical barrier to capture without light. Any error in HSE06's gap passes into these energies. This capture is at the level (0/−1), 1.32 eV above the valence-band top and 2.01 eV below the conduction-band bottom. That isn't among the levels above, since the state at a charge of 0 misses being stable by 0.33 eV where it comes nearest. In that state, with one unpaired electron and 67% of the atoms' spin on one N, it has 2 Ti at 1.97 Å, where O had 2 Ti at 1.95 Å.", "In such a compound of Ti, HSE06's gap may be too wide as well as too narrow, and the levels' depths err with it.", "The search can miss holes that are trapped on separate anions, and the hybrid was given a further start for them only where its notes say so, on one choice of atoms. So a state with several holes may lie lower than any here, by some tenths of an eV or more, which would move or add levels on the valence band's side."], "on DD-RSH-CAM": ["Our DFT code then relaxed the perfect cell and six of the defect's structures in DD-RSH-CAM, on the same lattice. The perfect cell's atoms hardly moved. The valence-band top is the perfect cell's highest level, moved by DD-RSH-CAM's step from its k-point to the true top, and the gap of 4.3 eV is DD-RSH-CAM's by our DFT code. DD-RSH-CAM's share of exact exchange falls from 100% at short range to 18% at long range, which is the inverse of the crystal's electronic permittivity, and is half way between at 0.3 Å. Where a band edge is made of d levels whose shell isn't full, DD-RSH-CAM's gap can be far too wide: by 1 to 3 eV in the monoxides from MnO to NiO (Liu et al., 2020, J. Phys.: Condens. Matter 32, 015502). In our tests it is 0.7 eV too wide in TiO₂, whose shell is empty, and in LiCoO₂, whose cobalt has no moment, it is 6.5 eV where HSE06 gives 4.2.", "At each structure's end our DFT code searched for a lower electronic state, with the net spin free. The atoms were held in that search, so it can miss a state that is lower only once they have moved. For the states that count it found none more than 0.03 eV lower.", "With r²SCAN, VASP also relaxed the states that are stable or nearly so in a larger supercell, of 130 atoms whose images lie 12.4 Å apart, and corrected them likewise. That changed their energies by −0.31 eV at +3, −0.28 eV at +2, −0.05 eV at +1, −0.01 eV at 0 and +0.04 eV at −1. DD-RSH-CAM wasn't run in that cell, and its energies at those charges are given the same changes. A still larger cell might move a level by up to as much again, either way. Any other charge takes the change of the nearest one that was repeated.", "As the Fermi level rises through the gap, the defect's charge goes from +3 to +2, then −1. (+3/+2) lies 1.67 eV above the valence-band top and 2.59 eV below the conduction-band bottom. (+2/−1) lies 2.19 eV above the valence-band top and 2.08 eV below the conduction-band bottom. It takes more than one electron at once (negative U), and there the charge +1 lies 0.46 eV higher and 0 lies 0.24 eV higher.", "Counting from the valence-band top, the study from r²SCAN's energies, in HSE06's gap of 3.3 eV, has (+3/+2) at 1.09 eV; (+2/−1) at 1.53 eV. That puts (+3/+2) 2.24 eV and (+2/−1) 1.80 eV below HSE06's conduction-band bottom.", "At a charge of −1, it has 2 Ti at 1.86 Å, where O had 2 Ti at 1.95 Å. At a charge of +2, with one unpaired electron and 61% of the atoms' spin on one N, it has 1 O at 1.34 Å and 1 Ti at 2.07 Å, where O had 2 Ti at 1.95 Å (of which 1 Ti is now 2.18 Å away), and one O atom has moved 1.4 Å towards the defect's site.", "The defect's own relaxation in DD-RSH-CAM gained 0.17 eV at +3, 0.11 eV at +2, 0.04 eV at +1, 0.01 eV at 0 and 0.02 eV at −1.", "The following capture's numbers are only for information, and aren't settled, since one of its two states isn't counted as stable. At a charge of 0 the defect can capture an electron from the conduction-band bottom, which frees 2.32 eV. The atoms then move, by 1.9 amu^½ Å in mass-weighted distance, and give 1.32 eV to phonons, so the emission peaks at 0.99 eV. Of that relaxation, 0.43 eV is the correction for the cell's size, mostly for the ions' polarisation beyond it. The motion and its forces are only those within the cell. By the forces that set off that motion, the phonons' mean energy is 63 meV, and so the Huang–Rhys factor is 21. That makes the band 0.68 eV wide at half its height in the cold, and 0.74 eV at 300 K. The two states' parabolas cross 0.19 eV up, which is the classical barrier to capture without light. Any error in DD-RSH-CAM's gap passes into these energies. This capture is at the level (0/−1), 1.95 eV above the valence-band top and 2.32 eV below the conduction-band bottom. That isn't among the levels above, since the state at a charge of 0 misses being stable by 0.24 eV where it comes nearest. In that state, with one unpaired electron and 70% of the atoms' spin on one N, it has 2 Ti at 1.99 Å, where O had 2 Ti at 1.95 Å.", "The search can miss holes that are trapped on separate anions, and the hybrid was given a further start for them only where its notes say so, on one choice of atoms. So a state with several holes may lie lower than any here, by some tenths of an eV or more, which would move or add levels on the valence band's side."]}, "run_times": ["HSE06 single point, with a search for lower states, in our DFT code, 2 runs (60 atoms): 85 to 207 s each on 8 vCPUs (AMD EPYC).", "HSE06 relaxation, with a search for lower states, in our DFT code, 7 runs (60 atoms): 86 to 1,912 s each on 8 vCPUs (AMD EPYC, Intel Xeon).", "HSE06 band edges of the host in our DFT code (5 atoms): 6 s on 16 vCPUs (AMD EPYC).", "DD-RSH-CAM single point, with a search for lower states, in our DFT code, 2 runs (60 atoms): 226 to 386 s each on 8 vCPUs (AMD EPYC, Intel Xeon).", "DD-RSH-CAM relaxation, with a search for lower states, in our DFT code, 7 runs (60 atoms): 120 to 2,340 s each on 8 vCPUs (AMD EPYC, Intel Xeon).", "DD-RSH-CAM band edges of the host in our DFT code (5 atoms): 7 s on 16 vCPUs (AMD EPYC).", "HSE06 single point of a reference in our DFT code, 2 runs (2 atoms): 6 to 10 s each on 8 vCPUs (AMD EPYC).", "r²SCAN single point, with a search for lower states, in our DFT code, 4 runs (60 atoms): 42 to 119 s each on 8 vCPUs (AMD EPYC, Intel Xeon).", "r²SCAN single point of a reference in our DFT code, 2 runs (2 atoms): 3 to 9 s each on 8 vCPUs (AMD EPYC)."]}